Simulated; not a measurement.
{"property": "XPS core-level shifts at a defect", "host": "wurtzite GaN", "formula": "GaN", "space_group": "P6_3mc", "defect": "Al on a site of Ga next to Be on a site of Ga", "symbol": "Al_Ga–Be_Ga(-1)", "charge": -1, "series": ["Core-level shifts of Be in wurtzite GaN", "Core-level shifts of Al in wurtzite GaN", "Core-level shifts of the host's atoms around a guest on a site of Ga next to Be on a site of Ga in wurtzite GaN"], "method": "Every value is calculated by DFT, and not measured, in the plane-wave PAW program VASP 6.6.1. The cell has 156 sites, on a lattice from r²SCAN in our DFT code, with one mean-value k-point, a cutoff of 410 eV, a finer grid for the density than usual and the PAW files Al_GW, Be_GW, Ga_d_GW and N. The start is the lowest state of this charge in an earlier search of many sites, shapes and spins, in r²SCAN and HSE06. Its relaxation is in the meta-GGA r²SCAN, as a closed shell. That state's bonds, charges and core levels are used to choose at most three atoms, within 5.5 Å of the defect. On that structure, r²SCAN, the screened hybrid HSE06 and the GGA PBEsol give each one's binding energy as the difference of two total energies (ΔSCF), without and with a whole core hole. Its electron leaves the cell, the valence electrons relax, and the atoms and the other core electrons are held. The hole has no spin, and there is no spin–orbit coupling. Such an energy holds a constant of the PAW file, so only its shift is given, from a reference in the same supercell. Our own code aligns each cell with the perfect one by its far atoms' core levels, and takes out the potential of a charged defect's images, as Kumagai and Oba's point charges (Phys. Rev. B 89, 195205) in the crystal's calculated static permittivity. Bader charges are from critic2, with the smooth valence density summed in the whole density's basins, so they can differ from all-electron ones. The warm-ups start from neutral atoms' density, which in a charged cell draws a harmless warning from VASP's mixer (BRMIX).", "definitions": "A positive shift is to a higher binding energy. It's that between two peaks of one sample, with one Fermi level, in the limit of few defects. A defect that moves the Fermi level also moves all the peaks together, which isn't counted. A charged defect's own potential is counted, with no screening by free carriers or by a nearby defect of the other sign. The initial-state part is from the Kohn–Sham core level in the ground state, and the screening part is the rest, which is negative where the electrons screen the hole better than at the reference. The final state is the one that an SCF with a closed shell reached, and there are no satellites, widths or intensities. Few atoms lie beside a dilute defect, so a shift doesn't show that its peak could be seen. A small v is a vacancy.", "lab_check": "This method missed its lab check, whose mark was a mean miss of 25%. On 36 shifts of a host's atom with one or two known bonds changed, r²SCAN's mean miss was 0.63 eV, or 56% of the measured shifts' mean size (59% in HSE06 and 52% in PBEsol). Of the 34 that were measured at 0.3 eV or more, it gave 33 the right sign and 1 almost no shift, but it gave the smaller shift of Si–H in silicon the wrong sign. All are lines of O, C, Si, Ge or As, so no metal's line was checked, and none was measured at a lone defect in a bulk crystal. They are of the same bond at a surface, at an interface or in a film, where its strain, screening and charge differ. Our shift was too large in 13 of the 14 where our defect was charged (mostly O–H), and too small in 15 of the 22 where it was neutral. On 6 shifts between two forms of a guest, mostly in heavily doped or implanted samples, r²SCAN's mean miss was 2.55 eV (89%), with every sign right. Most of that miss is from two shifts in SiO₂ between forms of opposite charge, which it made about 2.5 times too large.", "known_error": "In our tests in r²SCAN, a cell about twice as large moved 35 shifts at 16 charged defects by a mean 0.02 eV (1.5% of their mean size) and at most 0.08, and 12 shifts at 6 neutral ones by a mean 0.04 eV (6%) and at most 0.15, at a deep defect in silicon. A cutoff of 600 eV with harder PAW files for the light elements moved 20 shifts by a mean 0.01 eV (0.7%). Like atoms' core levels in the perfect cells differ by up to 0.04 eV, and mostly by under 0.01, so a shift of under 0.1 eV means little. Searching 61 defects again, with three times the random moves, found a lower state at 7 of their 183 stable charges (4%).", "notes": ["For Be 1s, r²SCAN's initial-state shifts are rough, and so are its screening parts. The whole shifts aren't affected.", "In our tests on a few gas molecules, the frozen core of this PAW file for Al put two Al 2p shifts a mean 0.15 eV (12%) off all-electron ΔSCF's in PySCF."], "lines": [{"line": "Be 1s", "atom": "Be1", "which": "the defect's own Be", "neighbours_in_r²SCAN": "4 N at 1.82 to 1.85 Å", "Bader_charge_in_r²SCAN_e": 1.71, "against": "the line of Be_Ga(-1) in the same crystal", "shift_eV": {"r²SCAN": 0.07, "HSE06": 0.07, "PBEsol": 0.06}, "agreement_between_methods": "The three methods agree that it's within 0.1 eV of zero. They span 0.01 eV.", "parts_in_r²SCAN_eV": {"screening": 0.0}, "alignment_and_images_included_in_r²SCAN_eV": 0.0, "reference_sites_in_r²SCAN": [{"neighbours": "4 N at 1.82 to 1.83 Å", "Bader_charge_e": 1.71}]}, {"line": "Al 2p", "atom": "Al2", "which": "the defect's own Al", "neighbours_in_r²SCAN": "4 N at 1.88 to 1.93 Å", "Bader_charge_in_r²SCAN_e": 2.41, "against": "the line of Al_Ga(0) in the same crystal", "shift_eV": {"r²SCAN": -0.46, "HSE06": -0.47, "PBEsol": -0.45}, "agreement_between_methods": "The three methods agree on the sign. They span 0.02 eV, or 4% of their mean size.", "parts_in_r²SCAN_eV": {"initial_state": -0.45, "screening": -0.01}, "alignment_and_images_included_in_r²SCAN_eV": -0.38, "reference_sites_in_r²SCAN": [{"neighbours": "4 N at 1.89 to 1.90 Å", "Bader_charge_e": 2.41}]}, {"line": "N 1s", "atom": "N6", "which": "the N whose bonds the defect changes most, or one of several such, which is on or near a site of its own, 1.9 Å from the nearest part of the defect", "neighbours_in_r²SCAN": "1 Be at 1.85 Å, 1 Al at 1.88 Å and 2 Ga at 1.93 Å", "Bader_charge_in_r²SCAN_e": -1.94, "against": "the line of N in the perfect crystal", "shift_eV": {"r²SCAN": -0.94, "HSE06": -0.96, "PBEsol": -0.92}, "agreement_between_methods": "The three methods agree on the sign. They span 0.04 eV, or 4% of their mean size.", "parts_in_r²SCAN_eV": {"initial_state": -1.12, "screening": 0.18}, "alignment_and_images_included_in_r²SCAN_eV": -0.39, "reference_sites_in_r²SCAN": [{"neighbours": "4 Ga at 1.95 Å", "Bader_charge_e": -1.61}]}], "structure_in_r²SCAN": {"shape": "One Be lies on a 4-fold site of Ga, with 4 N at 1.82 to 1.85 Å. One Al lies on a 4-fold site of Ga, with 4 N at 1.88 to 1.93 Å. Those two atoms are 3.10 Å apart.", "largest_force_eV_per_Å": 0.03, "triplet_above_the_closed_shell_at_this_structure_and_k_point_eV": 3.14, "nearest_and_most_shifted_atoms": {"columns": "atom, x, y and z (Å from the defect's middle), Bader charge (e), and initial-state shift (eV; Al 2p, Be 1s, Ga 2p and N 1s) from its own site in the perfect crystal, or for one of the defect's own atoms from its reference", "rows": ["Be1 0.776 -0.448 -1.266 +1.71 +0.07", "Al2 -0.776 0.448 1.266 +2.41 -0.45", "N3 -0.706 0.407 -1.877 -1.73 -0.86", "N4 2.271 0.407 -1.870 -1.73 -0.83", "N5 0.783 -2.172 -1.870 -1.73 -0.83", "N6 0.740 -0.427 0.586 -1.94 -1.12", "N7 -2.357 -0.431 0.695 -1.81 -0.58", "N8 -0.807 2.256 0.694 -1.81 -0.58", "N9 -0.803 0.463 3.191 -1.80 -0.49", "Ga10 2.326 0.445 1.266 +1.60 -0.46", "Ga11 0.779 -2.238 1.266 +1.60 -0.46", "Ga12 -2.332 -0.447 -1.272 +1.60 -0.43", "Ga13 -0.781 2.243 -1.274 +1.60 -0.43", "Ga14 -0.780 0.449 -3.813 +1.60 -0.44", "Ga15 2.346 0.449 -3.810 +1.60 -0.42", "Ga16 2.348 2.250 -1.283 +1.60 -0.44", "N17 0.784 -0.454 -4.528 -1.61 -0.47"]}, "references": {"Al_Ga(0)": "One Al lies on a 4-fold site of Ga, with 4 N at 1.89 to 1.90 Å.", "Be_Ga(-1)": "One Be lies on a 4-fold site of Ga, with 4 N at 1.82 to 1.83 Å."}, "primitive_cell_Å": ["3.1839 0.0000 0.0000", "-1.5920 2.7574 0.0000", "0.0000 0.0000 5.1846"], "supercell_matrix": [[3, -1, 1], [-2, -3, 2], [1, -2, -2]], "nearest_image_Å": 12.6}, "run_times": ["r²SCAN relaxation in VASP, with core levels and a triplet's single point, 3 runs (156 atoms): 1,068 to 1,434 s each on 16 vCPUs (AMD EPYC).", "r²SCAN relaxation of the perfect cell in VASP, with core levels (156 atoms): 701 s on 16 vCPUs (AMD EPYC).", "r²SCAN single point in VASP, and its Bader charges in critic2, 4 runs (156 atoms): 556 to 752 s each on 16 vCPUs (AMD EPYC).", "r²SCAN single points without a core hole and with each, in VASP, from a semilocal warm-up, 4 runs (156 atoms): 733 to 1,863 s each on 16 vCPUs (AMD EPYC, Intel Xeon).", "HSE06 single point without a core hole, in VASP, from a semilocal warm-up, 4 runs (156 atoms): 2,043 to 3,015 s each on 16 vCPUs (AMD EPYC, Intel Xeon).", "HSE06 single point with a core hole, in VASP, from a semilocal warm-up, 6 runs (156 atoms): 1,786 to 4,526 s each on 16 vCPUs (AMD EPYC, Intel Xeon).", "PBEsol single points without a core hole and with each, in VASP, from a semilocal warm-up, 4 runs (156 atoms): 486 to 1,939 s each on 16 vCPUs (AMD EPYC).", "PBEsol single point without a core hole, in VASP, from a semilocal warm-up (156 atoms): 181 s on 16 vCPUs (Intel Xeon)."]}